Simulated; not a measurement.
{"material": "amorphous Si₇₅Mg₁₉Ca₆ oxide", "family": "silicate glasses and oxynitrides", "design": {"base": "Si", "second": "Mg", "second_percent": 19, "third": "Ca", "third_percent": 6, "fourth": null, "fourth_percent": 0, "nitrogen": 0}, "nominal_atomic_percent": {"Ca": 2.18, "Mg": 6.91, "O": 63.64, "Si": 27.27}, "method": "One cell of this glass, which learned potentials quenched from the melt and DFT then relaxed. One cell's values scatter about the glass's. Springs kept the hot anions from pairing. So fast a quench leaves more disorder than a real glass has, and the composition may really crystallise or unmix. VASP then calculated the cells in r²SCAN+rVV10 at one k-point, without spin. A cell counts as relaxed if no force is over 0.15 eV/Å. A learned potential proposes how the ions follow a strain or a field, and directions in which it slides are pinned. That can leave one cell's modulus a fifth too high. The moduli are Voigt's averages, an upper bound. Neighbours are counted within 1.32 times the cation's usual distance to its three nearest anions, and their means are over the cations. The mean bond length averages each kind of bond's median. The formation energy is from the elements' crystals and molecules, whose runs had their own cutoff and k-meshes, with no correction. The electrons' responses are plain r²SCAN's. The spectrum is of independent electrons on a finer mesh, with the empty bands raised by HSE06's shift. Tauc's line is fitted where α is 30,000 to 200,000 per cm, and no gap is given where it ends well below the cells' lowest transitions. The index is at 633 nm, from ε∞ in a finite field, with that spectrum's dispersion.", "check_against_measurements": {"summary": "Against measurements on dense films and bulk glasses of oxides and oxynitrides, this method's mean error, and its root-mean-square error in a change, were: density 1% low and 5% (45 cases); Young's modulus 18% low and 21% (29 cases); index 1% high and 3% (34 cases); dielectric constant κ 3% low and 37% (76 cases); Tauc gap 13% low and 23% (31 cases, and 1 with no value). Over amorphous materials of all sorts, they were 1% high and 2% for 50 bond lengths, and 1% high and 13% for 53 coordination numbers. No formation energy or thermal conductivity was compared.", "properties": {"density": {"bar": "met", "least_change_taken_as_resolved": "12%"}, "Young's modulus": {"bar": "missed, with an error in a change of 21% (23% among films), against a bar of 11% and 64% for predicting no change", "least_change_taken_as_resolved": "26%"}, "refractive index": {"bar": "missed, with an error in a change of 4.1% among films, against a bar of 3.5% and 19% for predicting no change", "least_change_taken_as_resolved": "7%"}, "dielectric constant κ": {"bar": "missed, with an error in a change of 37% (45% among films), against a bar of 15% and 90% for predicting no change", "least_change_taken_as_resolved": "57%"}, "Tauc gap": {"bar": "missed, with an error in a change of 23%, against a bar of 9% and 39% for predicting no change", "least_change_taken_as_resolved": "26%"}, "mean bond length": {"bar": "missed, with an error in a change of 2.7% among films, against a bar of 2% and 22% for predicting no change", "least_change_taken_as_resolved": "4%"}, "mean coordination number": {"bar": "missed, with an error in a change of 13% (15% among films), against a bar of 10% and 69% for predicting no change", "least_change_taken_as_resolved": "17%"}}}, "atoms_in_the_cell": {"Ca": 2, "Mg": 7, "O": 63, "Si": 27}, "density_g_per_cm3": 2.353, "youngs_modulus_gpa": 64.526, "mean_coordination": 4.222, "mean_bond_length_angstrom": 1.763, "formation_energy_ev_per_atom": -2.984, "static_dielectric_constant": 5.131, "refractive_index": 1.501, "tauc_gap_ev": 6.815, "bulk_modulus_gpa": 38.288, "shear_modulus_gpa": 26.464, "electronic_dielectric_constant": 2.227, "hse06_gap_between_levels_at_gamma_ev": 5.759, "failures": [], "structure_from_the_learned_potential": {"cubic_cell_side_angstrom": 11.259, "positions_angstrom": {"Ca": [[9.798, 8.762, 0.305], [0.916, 4.711, 9.955]], "Mg": [[0.801, 10.5, 7.955], [2.47, 1.838, 9.386], [10.643, 2.109, 8.619], [3.617, 7.813, 1.384], [5.296, 7.98, 3.856], [10.577, 0.585, 5.175], [1.716, 8.147, 10.184]], "O": [[1.026, 4.272, 6.006], [3.771, 7.457, 9.255], [4.593, 11.128, 9.995], [10.076, 3.607, 9.674], [0.01, 0.453, 0.881], [1.589, 2.35, 1.714], [3.184, 9.256, 0.129], [9.504, 8.824, 4.696], [5.517, 7.442, 1.867], [8.224, 2.489, 3.301], [10.526, 6.522, 0.918], [10.875, 10.298, 6.397], [6.176, 9.837, 5.746], [8.584, 11.194, 4.087], [5.414, 3.19, 11.233], [7.904, 2.781, 0.613], [4.993, 5.649, 7.823], [1.015, 4.887, 1.857], [10.29, 2.659, 1.689], [0.918, 8.527, 5.044], [2.839, 3.437, 10.396], [3.548, 4.22, 1.506], [6.662, 1.467, 9.863], [9.587, 9.741, 2.143], [7.046, 8.862, 8.202], [7.273, 8.957, 3.092], [4.166, 0.311, 5.874], [1.924, 6.817, 0.399], [8.13, 7.24, 1.543], [1.173, 3.029, 8.383], [4.475, 9.337, 7.626], [5.885, 9.767, 1.177], [1.907, 8.936, 8.335], [0.422, 9.54, 10.682], [11.236, 0.472, 9.411], [6.23, 11.247, 7.866], [4.121, 0.303, 1.288], [3.231, 8.098, 3.403], [7.434, 8.714, 11.047], [2.324, 0.401, 7.9], [6.421, 1.126, 4.821], [8.814, 4.753, 2.128], [2.388, 3.707, 3.798], [4.954, 10.516, 3.591], [2.534, 2.279, 6.217], [3.681, 4.835, 5.756], [2.203, 0.352, 10.741], [1.794, 6.155, 4.482], [9.101, 7.936, 9.329], [11.02, 1.919, 6.611], [3.222, 7.226, 6.7], [9.221, 5.629, 8.267], [10.392, 7.725, 6.958], [7.43, 3.847, 9.458], [6.458, 6.825, 9.6], [4.391, 1.762, 8.198], [5.466, 6.838, 5.377], [6.647, 0.746, 2.274], [8.647, 5.539, 10.856], [0.089, 1.035, 3.537], [0.218, 6.755, 9.249], [0.798, 7.57, 2.643], [4.492, 5.464, 10.573]], "Si": [[7.508, 1.084, 3.607], [10.731, 8.801, 5.768], [3.381, 1.142, 6.982], [6.869, 2.868, 10.64], [5.436, 11.112, 5.025], [0.799, 6.451, 1.495], [8.976, 5.974, 1.102], [10.136, 7.007, 8.398], [0.6, 11.121, 10.784], [4.051, 4.05, 11.23], [1.772, 7.67, 3.958], [8.765, 9.599, 3.459], [3.284, 8.289, 7.901], [4.437, 6.146, 6.344], [5.475, 0.794, 9.022], [1.093, 2.85, 6.76], [7.475, 8.076, 9.561], [6.814, 8.366, 1.464], [8.797, 3.147, 1.919], [8.856, 4.641, 9.522], [2.157, 3.768, 2.22], [0.185, 1.562, 2.065], [5.412, 10.976, 2.073], [3.568, 10.784, 11.215], [6.003, 9.728, 7.367], [2.25, 4.737, 5.03], [4.958, 6.311, 9.291]]}}, "structure_relaxed_by_dft": {"cubic_cell_side_angstrom": 11.248, "positions_angstrom": {"Ca": [[9.782, 8.759, 0.293], [0.94, 4.714, 9.944]], "Mg": [[0.792, 10.498, 7.949], [2.457, 1.829, 9.379], [10.617, 2.114, 8.618], [3.609, 7.791, 1.367], [5.286, 7.941, 3.823], [10.559, 0.593, 5.184], [1.716, 8.139, 10.171]], "O": [[1.012, 4.279, 6.007], [3.762, 7.46, 9.246], [4.58, 11.102, 9.97], [10.082, 3.624, 9.679], [0.012, 0.434, 0.898], [1.601, 2.334, 1.716], [3.178, 9.237, 0.124], [9.494, 8.798, 4.685], [5.507, 7.43, 1.843], [8.232, 2.482, 3.297], [10.516, 6.515, 0.906], [10.857, 10.287, 6.392], [6.183, 9.835, 5.734], [8.574, 11.172, 4.084], [5.428, 3.212, 0.007], [7.93, 2.76, 0.605], [4.992, 5.654, 7.819], [1.004, 4.878, 1.865], [10.303, 2.653, 1.693], [0.924, 8.527, 5.036], [2.843, 3.414, 10.401], [3.533, 4.238, 1.515], [6.643, 1.461, 9.877], [9.567, 9.725, 2.13], [7.041, 8.838, 8.181], [7.258, 8.941, 3.091], [4.161, 0.307, 5.869], [1.924, 6.799, 0.394], [8.123, 7.244, 1.533], [1.169, 3.027, 8.383], [4.472, 9.332, 7.607], [5.876, 9.76, 1.174], [1.896, 8.937, 8.322], [0.419, 9.522, 10.667], [11.224, 0.48, 9.41], [6.242, 11.233, 7.866], [4.116, 0.316, 1.27], [3.235, 8.089, 3.384], [7.43, 8.72, 11.031], [2.316, 0.407, 7.896], [6.419, 1.129, 4.816], [8.813, 4.748, 2.119], [2.378, 3.698, 3.803], [4.943, 10.518, 3.58], [2.52, 2.28, 6.211], [3.67, 4.825, 5.77], [2.195, 0.344, 10.728], [1.81, 6.153, 4.471], [9.098, 7.932, 9.315], [10.995, 1.922, 6.612], [3.208, 7.216, 6.696], [9.206, 5.629, 8.257], [10.39, 7.71, 6.945], [7.426, 3.839, 9.449], [6.446, 6.824, 9.613], [4.389, 1.763, 8.189], [5.453, 6.838, 5.365], [6.648, 0.744, 2.266], [8.625, 5.549, 10.841], [0.104, 1.024, 3.552], [0.225, 6.742, 9.239], [0.793, 7.558, 2.64], [4.468, 5.464, 10.564]], "Si": [[7.505, 1.084, 3.6], [10.722, 8.791, 5.757], [3.375, 1.145, 6.972], [6.871, 2.865, 10.643], [5.43, 11.104, 5.015], [0.795, 6.439, 1.49], [8.965, 5.974, 1.098], [10.131, 6.998, 8.386], [0.596, 11.105, 10.782], [4.05, 4.049, 11.232], [1.777, 7.667, 3.948], [8.751, 9.582, 3.453], [3.275, 8.29, 7.889], [4.432, 6.142, 6.339], [5.469, 0.793, 9.014], [1.082, 2.852, 6.758], [7.47, 8.07, 9.55], [6.807, 8.363, 1.455], [8.809, 3.14, 1.918], [8.848, 4.642, 9.516], [2.149, 3.759, 2.224], [0.198, 1.547, 2.076], [5.402, 10.975, 2.063], [3.561, 10.768, 11.196], [6.003, 9.719, 7.352], [2.243, 4.732, 5.033], [4.948, 6.313, 9.289]]}}, "run_times": ["melt and quench on the learned potential PET-MAD-S 1.6 (with VASP's single points, to correct its pressure), 6 runs (99 atoms): 7,748 to 8,248 s each on 4 vCPUs (AMD EPYC).", "r²SCAN+rVV10 relaxation in VASP, 6 runs (99 atoms): 340 to 1,232 s each on 16 vCPUs (AMD EPYC).", "r²SCAN response to a field in VASP, 4 runs (99 atoms): 855 to 1,444 s each on 16 vCPUs (AMD EPYC, Intel Xeon).", "r²SCAN+rVV10 force constants in VASP, 4 runs (99 atoms): 600 to 1,283 s each on 16 vCPUs (AMD EPYC).", "r²SCAN+rVV10 elastic constants in VASP, 6 runs (99 atoms): 874 to 1,359 s each on 16 vCPUs (AMD EPYC).", "HSE06 levels in VASP, 4 runs (99 atoms): 120 to 258 s each on 16 vCPUs (AMD EPYC).", "r²SCAN optical spectrum in VASP, 4 runs (99 atoms): 466 to 784 s each on 16 vCPUs (AMD EPYC).", "r²SCAN response to a field in VASP (again, by damped steps, as the Born charges had missed their sum rule) (99 atoms): 2,422 s on 16 vCPUs (AMD EPYC)."]}